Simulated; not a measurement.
{"material": "amorphous Hf₇₁Mg₁₆Ti₁₃ oxide", "family": "amorphous high-κ oxides", "design": {"base": "Hf", "second": "Mg", "second_percent": 16, "third": "Ti", "third_percent": 13, "fourth": null, "fourth_percent": 0, "nitrogen": 0}, "nominal_atomic_percent": {"Hf": 25.0, "Mg": 5.63, "O": 64.79, "Ti": 4.58}, "method": "One cell of this glass, which learned potentials quenched from the melt and DFT then relaxed. One cell's values scatter about the glass's. Springs kept the hot anions from pairing. So fast a quench leaves more disorder than a real glass has, and the composition may really crystallise or unmix. VASP then calculated the cells in r²SCAN+rVV10 at one k-point, without spin. A cell counts as relaxed if no force is over 0.15 eV/Å. A learned potential proposes how the ions follow a strain or a field, and directions in which it slides are pinned. That can leave one cell's modulus a fifth too high. The moduli are Voigt's averages, an upper bound. Neighbours are counted within 1.32 times the cation's usual distance to its three nearest anions, and their means are over the cations. The mean bond length averages each kind of bond's median. The formation energy is from the elements' crystals and molecules, whose runs had their own cutoff and k-meshes, with no correction. The electrons' responses are plain r²SCAN's. The spectrum is of independent electrons on a finer mesh, with the empty bands raised by HSE06's shift. Tauc's line is fitted where α is 30,000 to 200,000 per cm, and no gap is given where it ends well below the cells' lowest transitions. The index is at 633 nm, from ε∞ in a finite field, with that spectrum's dispersion.", "check_against_measurements": {"summary": "Against measurements on dense films and bulk glasses of oxides and oxynitrides, this method's mean error, and its root-mean-square error in a change, were: density 1% low and 5% (45 cases); Young's modulus 18% low and 21% (29 cases); index 1% high and 3% (34 cases); dielectric constant κ 3% low and 37% (76 cases); Tauc gap 13% low and 23% (31 cases, and 1 with no value). Over amorphous materials of all sorts, they were 1% high and 2% for 50 bond lengths, and 1% high and 13% for 53 coordination numbers. No formation energy or thermal conductivity was compared.", "properties": {"density": {"bar": "met", "least_change_taken_as_resolved": "12%"}, "Young's modulus": {"bar": "missed, with an error in a change of 21% (23% among films), against a bar of 11% and 64% for predicting no change", "least_change_taken_as_resolved": "26%"}, "refractive index": {"bar": "missed, with an error in a change of 4.1% among films, against a bar of 3.5% and 19% for predicting no change", "least_change_taken_as_resolved": "7%"}, "dielectric constant κ": {"bar": "missed, with an error in a change of 37% (45% among films), against a bar of 15% and 90% for predicting no change", "least_change_taken_as_resolved": "57%"}, "Tauc gap": {"bar": "missed, with an error in a change of 23%, against a bar of 9% and 39% for predicting no change", "least_change_taken_as_resolved": "26%"}, "mean bond length": {"bar": "missed, with an error in a change of 2.7% among films, against a bar of 2% and 22% for predicting no change", "least_change_taken_as_resolved": "4%"}, "mean coordination number": {"bar": "missed, with an error in a change of 13% (15% among films), against a bar of 10% and 69% for predicting no change", "least_change_taken_as_resolved": "17%"}}}, "atoms_in_the_cell": {"Hf": 25, "Mg": 5, "O": 65, "Ti": 5}, "density_g_per_cm3": 8.056, "youngs_modulus_gpa": 147.05, "mean_coordination": 5.971, "mean_bond_length_angstrom": 2.067, "formation_energy_ev_per_atom": -3.601, "bulk_modulus_gpa": 136.193, "shear_modulus_gpa": 55.699, "failures": [], "structure_from_the_learned_potential": {"cubic_cell_side_angstrom": 10.667, "positions_angstrom": {"Hf": [[7.339, 5.328, 6.345], [2.217, 7.531, 1.558], [8.312, 8.416, 5.628], [10.287, 1.801, 0.127], [0.285, 6.689, 4.167], [8.175, 5.549, 3.07], [3.069, 2.2, 5.229], [8.135, 2.187, 6.246], [4.919, 3.804, 7.87], [1.932, 0.7, 2.068], [0.183, 3.558, 4.913], [5.913, 0.05, 4.629], [3.613, 5.624, 4.801], [1.155, 9.491, 9.727], [4.264, 2.179, 10.616], [6.802, 0.335, 0.991], [9.202, 8.181, 1.167], [4.721, 8.838, 10.41], [9.125, 0.379, 3.45], [3.061, 9.265, 4.128], [5.002, 7.155, 7.491], [7.446, 6.269, 9.67], [6.123, 3.087, 3.191], [9.888, 3.861, 8.327], [2.349, 4.081, 1.991]], "Mg": [[5.127, 5.541, 1.362], [10.258, 4.861, 0.877], [7.333, 3.298, 0.192], [0.259, 9.472, 6.573], [1.85, 1.85, 8.029]], "O": [[5.034, 1.905, 4.535], [0.976, 8.007, 8.278], [5.83, 7.508, 9.416], [4.271, 7.346, 1.283], [10.198, 4.88, 3.333], [7.466, 0.357, 5.844], [4.513, 9.74, 5.702], [7.137, 1.064, 3.165], [6.925, 8.869, 4.188], [9.239, 3.78, 10.237], [7.673, 3.871, 2.111], [2.209, 5.873, 3.019], [0.431, 8.323, 0.728], [8.518, 8.107, 9.873], [4.183, 8.987, 8.253], [10.622, 7.502, 5.998], [3.689, 5.666, 8.667], [8.955, 2.046, 7.957], [1.942, 3.267, 3.856], [9.332, 4.042, 6.265], [3.15, 3.098, 8.97], [1.53, 5.649, 0.493], [9.727, 9.734, 4.765], [8.311, 1.561, 0.508], [2.737, 8.443, 10.364], [2.469, 0.599, 4.065], [2.636, 9.538, 2.03], [0.553, 2.615, 9.194], [8.766, 6.18, 0.875], [5.823, 2.253, 1.273], [10.603, 0.869, 2.195], [4.682, 0.212, 0.059], [8.574, 5.499, 8.169], [1.575, 10.556, 8.047], [3.57, 1.245, 7.002], [0.974, 5.167, 8.301], [1.431, 8.126, 3.49], [4.157, 7.513, 3.903], [1.255, 5.362, 5.463], [6.926, 7.632, 6.898], [5.717, 2.746, 9.351], [8.466, 9.917, 1.842], [7.234, 4.239, 4.497], [1.24, 2.484, 6.248], [3.074, 6.88, 6.473], [9.47, 2.055, 4.594], [9.069, 9.382, 7.318], [5.391, 5.956, 5.734], [3.688, 4.312, 0.447], [8.443, 6.454, 5.042], [6.572, 3.327, 6.762], [0.691, 3.216, 1.244], [1.574, 0.62, 0.055], [3.752, 3.943, 6.066], [9.426, 7.39, 2.994], [6.985, 10.375, 9.672], [6.24, 8.937, 1.182], [4.846, 9.923, 3.111], [6.087, 5.438, 8.083], [6.488, 6.536, 2.627], [3.206, 2.175, 1.746], [9.943, 10.458, 9.889], [2.062, 9.362, 5.892], [6.434, 5.043, 0.059], [4.526, 4.446, 3.111]], "Ti": [[2.465, 4.821, 9.585], [5.648, 8.156, 2.826], [3.259, 10.078, 7.098], [8.503, 9.74, 9.012], [1.298, 6.671, 7.124]]}}, "structure_relaxed_by_dft": {"cubic_cell_side_angstrom": 10.652, "positions_angstrom": {"Hf": [[7.327, 5.326, 6.333], [2.211, 7.527, 1.557], [8.316, 8.407, 5.614], [10.268, 1.794, 0.125], [0.276, 6.685, 4.156], [8.162, 5.528, 3.068], [3.071, 2.198, 5.221], [8.125, 2.198, 6.221], [4.912, 3.801, 7.864], [1.942, 0.708, 2.06], [0.182, 3.552, 4.895], [5.91, 0.039, 4.62], [3.609, 5.617, 4.795], [1.148, 9.476, 9.724], [4.244, 2.176, 10.603], [6.779, 0.334, 1.001], [9.167, 8.167, 1.16], [4.717, 8.827, 10.394], [9.114, 0.386, 3.428], [3.057, 9.252, 4.125], [4.999, 7.163, 7.47], [7.427, 6.258, 9.657], [6.114, 3.068, 3.184], [9.873, 3.853, 8.312], [2.351, 4.085, 1.992]], "Mg": [[5.117, 5.536, 1.365], [10.238, 4.84, 0.895], [7.318, 3.288, 0.195], [0.268, 9.469, 6.574], [1.841, 1.842, 8.009]], "O": [[5.028, 1.897, 4.538], [0.969, 7.995, 8.272], [5.814, 7.493, 9.398], [4.267, 7.342, 1.288], [10.189, 4.866, 3.307], [7.461, 0.361, 5.835], [4.515, 9.713, 5.699], [7.122, 1.067, 3.159], [6.925, 8.859, 4.174], [9.23, 3.756, 10.228], [7.672, 3.85, 2.11], [2.206, 5.872, 3.02], [0.42, 8.318, 0.742], [8.499, 8.094, 9.848], [4.175, 8.977, 8.254], [10.604, 7.504, 5.988], [3.659, 5.656, 8.646], [8.95, 2.036, 7.937], [1.952, 3.275, 3.856], [9.322, 4.035, 6.255], [3.142, 3.085, 8.956], [1.521, 5.638, 0.496], [9.718, 9.732, 4.748], [8.294, 1.547, 0.513], [2.73, 8.434, 10.357], [2.477, 0.603, 4.054], [2.635, 9.526, 2.032], [0.567, 2.621, 9.186], [8.74, 6.162, 0.874], [5.813, 2.254, 1.268], [10.592, 0.858, 2.173], [4.67, 0.211, 0.079], [8.547, 5.473, 8.161], [1.573, 10.536, 8.038], [3.567, 1.255, 6.997], [0.961, 5.158, 8.28], [1.438, 8.119, 3.5], [4.153, 7.503, 3.895], [1.229, 5.354, 5.457], [6.924, 7.626, 6.878], [5.709, 2.742, 9.343], [8.446, 9.9, 1.845], [7.225, 4.216, 4.497], [1.233, 2.474, 6.233], [3.067, 6.879, 6.449], [9.457, 2.057, 4.57], [9.063, 9.377, 7.305], [5.386, 5.954, 5.719], [3.684, 4.306, 0.438], [8.452, 6.438, 5.033], [6.565, 3.332, 6.768], [0.702, 3.195, 1.252], [1.6, 0.624, 0.043], [3.748, 3.946, 6.061], [9.411, 7.379, 2.985], [6.953, 10.347, 9.66], [6.25, 8.906, 1.171], [4.846, 9.912, 3.093], [6.066, 5.446, 8.064], [6.479, 6.514, 2.629], [3.222, 2.184, 1.758], [9.923, 10.437, 9.891], [2.063, 9.352, 5.89], [6.417, 5.032, 0.062], [4.519, 4.441, 3.105]], "Ti": [[2.448, 4.796, 9.567], [5.64, 8.135, 2.817], [3.261, 10.07, 7.092], [8.48, 9.735, 8.995], [1.289, 6.659, 7.111]]}}, "run_times": ["melt and quench on the learned potential PET-MAD-S 1.6 (with VASP's single points, to correct its pressure), 6 runs (99 to 102 atoms): 3,311 to 8,862 s each on 4 vCPUs (AMD EPYC, Intel Xeon).", "r²SCAN+rVV10 relaxation in VASP, 6 runs (99 to 102 atoms): 427 to 1,052 s each on 16 vCPUs (AMD EPYC, Intel Xeon).", "r²SCAN response to a field in VASP, 4 runs (99 to 102 atoms): 798 to 1,708 s each on 16 vCPUs (AMD EPYC, Intel Xeon).", "r²SCAN+rVV10 force constants in VASP, 4 runs (99 to 102 atoms): 772 to 1,801 s each on 16 vCPUs (AMD EPYC).", "r²SCAN+rVV10 elastic constants in VASP, 6 runs (99 to 102 atoms): 971 to 6,017 s each on 16 vCPUs (AMD EPYC, Intel Xeon).", "HSE06 levels in VASP, 4 runs (99 to 102 atoms): 293 to 337 s each on 16 vCPUs (AMD EPYC).", "r²SCAN optical spectrum in VASP, 4 runs (99 to 102 atoms): 707 to 1,255 s each on 16 vCPUs (AMD EPYC, Intel Xeon)."]}